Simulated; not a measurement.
{"formula": "Ca3UZr2P6", "space_group": "C2/m", "property": "relaxed structure and formation energy", "method": {"name": "r²SCAN", "program": "dft", "known_error": "On compounds of Pa to Cm in our tests, with or without rVV10, it missed over 50 measured formation enthalpies by 0.07 to 0.08 eV per atom and 147 volumes by 2.2% on average. Its competing phases and elements may have used any of our builds. Put on one zero, their energies agreed within 0.13 meV per atom in nine of ten, but about one magnetic run in fifty ended in another state."}, "notes": ["A learned potential took the relaxation's first steps, and DFT finished it. No distortion of lower symmetry was looked for, except any that an order of spins or orbitals brings, so the crystal may be unstable against one.", "The values with spin–orbit coupling rest on a further run, with no atom moved and the spins started along c. All the others leave it out. With Pa to Cm we haven't tested the coupling's effect on the formation energy against measurement, and it can differ much between functionals and between programs.", "The hull is built from a list of measured and predicted phases of these elements, in the same method. Most of those were relaxed by a learned potential and then loosely by DFT, which in a few left the potential's cell as it was.", "In our tests the cohesive energies of 22 transition metals missed by 0.4 eV per atom on average, and a compound carries its elements' errors in proportion.", "In our tests the cohesive energies of Th to Cm missed by up to 1 eV per atom.", "The states at the Fermi level are averaged over about 0.1 eV.", "A label such as Ca1 counts that element's sites, in the structure's order.", "Our list of phases has no other structure of this formula, so none was compared.", "A partly filled 5f shell has several states in r²SCAN, and a calculation can end in one that is up to 0.1 eV per atom above the lowest, with another gap and another ranking of the magnetic orders. In our tests, r²SCAN's volumes for metals with moments on uranium ran from 4% too small to 7% too large.", "The moments on uranium are the spins alone, without the orbital moment, which opposes the spin and is usually as large or larger. The real moments on uranium, and their order, may be quite different, and in many such metals they vanish.", "Uranium has no stable isotope, so this crystal is radioactive.", "DFT can miss strong correlation in the 5f bands of uranium, so the real states at the Fermi level may be quite different.", "r²SCAN can give a metal moments that are too large, or that the real one lacks, and can choose the wrong order."], "structure": {"cell": {"a": 6.803, "b": 11.791, "c": 6.988, "beta": 108.97}, "sites": [["Ca", "2a", 0, 0, 0], ["Ca", "4g", 0, 0.3341, 0], ["U", "2d", 0, 0.5, 0.5], ["Zr", "4h", 0, 0.1664, 0.5], ["P", "4i", 0.2362, 0, 0.7249], ["P", "8j", 0.2445, 0.3305, 0.7254]], "relaxed_in": "r²SCAN", "before_relaxation": {"source": "a calculated one from the Alexandria database", "space_group": "C2/m", "cell": {"a": 6.755, "b": 11.697, "c": 6.99, "beta": 108.79}, "sites": [["Ca", "2a", 0, 0, 0], ["Ca", "4g", 0, 0.333, 0], ["U", "2d", 0, 0.5, 0.5], ["Zr", "4h", 0, 0.1664, 0.5], ["P", "4i", 0.2412, 0, 0.7245], ["P", "8j", 0.2418, 0.333, 0.725]]}}, "values": {"formation_energy_eV_per_atom": -1.447, "energy_above_hull_meV_per_atom": 0, "cohesive_energy_eV_per_atom": 5.06, "band_gap_eV": 0.0, "states_at_fermi_level_per_eV_per_atom": 0.26, "unenhanced_sommerfeld_coefficient_mJ_per_K2_per_mol_of_atoms": 0.61, "density_g_per_cm3": 4.55, "volume_Å3_per_atom": 22.09, "magnetic_order": "antiferromagnetic", "kind_of_order_is_decided_in_this_method": true, "net_moment_μB_per_formula_unit": 0.0, "formation_energy_with_spin_orbit_eV_per_atom": -1.453, "band_gap_with_spin_orbit_eV": 0.0, "states_at_fermi_level_with_spin_orbit_per_eV_per_atom": 0.3, "dimensions_of_bonding": 3, "is_polar": false, "nearest_neighbours_Å": {"Zr–P": 2.69, "U–P": 2.74, "Ca–P": 2.88}, "neighbours": {"Ca1": "6 P (2 at 2.88 and 4 at 2.92 Å) [CaP₆ octahedron, angles 84 to 96°]", "Ca2": "6 P (2 at 2.88 and 4 at 2.92 Å) [CaP₆ octahedron, angles 84 to 96°]", "U": "6 P (2 at 2.74 and 4 at 2.75 Å) [UP₆ octahedron, angles 87 to 93°]", "Zr": "6 P (2 at 2.69 and 4 at 2.70 Å) [ZrP₆ octahedron, angles 87 to 93°]", "P1": "2 Zr at 2.69 Å, 1 U at 2.74 Å and 3 Ca (1 at 2.88 and 2 at 2.92 Å)", "P2": "2 Zr at 2.70 Å, 1 U at 2.75 Å and 3 Ca (1 at 2.88 and 2 at 2.92 Å)"}, "shortest_distances_of_other_pairs_Å": {"Ca–Ca": 3.91, "Zr–Zr": 3.92, "U–Zr": 3.93}, "lowest_mixture_of_other_formulas": [{"formula": "CaZrP2", "space_group": "R-3m", "share_of_atoms": 0.667, "formation_energy_eV_per_atom": -1.482, "structure_is_from": "Alexandria"}, {"formula": "CaUP2", "space_group": "R-3m", "share_of_atoms": 0.333, "formation_energy_eV_per_atom": -1.362, "structure_is_from": "Alexandria"}], "energy_above_that_mixture_meV_per_atom": -4}, "notes_on_the_results": {"notes": ["Through its 6 P, each Ca shares edges with 6 Ca, 2 U and 4 Zr, and corners with 2 U and 4 Zr. Through its 6 P, U shares edges with 6 Ca and 6 Zr, and corners with 6 Ca. Through its 6 P, Zr shares edges with 6 Ca, 3 U and 3 Zr, and corners with 6 Ca.", "The formation energy is relative to fcc Ca, α-U, ω-Zr (lower in r²SCAN than its usual form) and black P (measured enthalpies usually start from red P or else from white P, which lies higher)."]}, "run_times": {"relaxation_and_ground_state": ["The learned potential PET-OMat, first guess at the structure, which DFT may not use (12 atoms): 7 s on 4 vCPUs (Intel Xeon).", "r²SCAN single point (12 atoms, 32 k-points, spin-polarised): 35 s on 4 vCPUs (Intel Xeon).", "r²SCAN single point, 14 runs: from 11 s (12 atoms, 192 k-points, spin-polarised, light settings) to 97 s (24 atoms, 180 k-points, spin-polarised) on 16 vCPUs, summing to 9.7 min.", "r²SCAN relaxation, 2 runs (spin-polarised): 1.9 min (24 atoms, 80 k-points, 4 steps) and 3.1 min (12 atoms, 160 k-points, 6 steps) on 16 vCPUs.", "r²SCAN single point with band energies (24 atoms, 180 k-points, bands at 274 k-points, spin-polarised): 77 s on 16 vCPUs (AMD EPYC).", "r²SCAN single point with density of states (24 atoms, 50 k-points, 400-point k-mesh for the density of states, spin-polarised): 2.0 min on 16 vCPUs (Intel Xeon).", "r²SCAN+SOC single point with density of states (24 atoms, 50 k-points, 400-point k-mesh for the density of states): 12 min on 16 vCPUs (Intel Xeon).", "Together these used 8.0 vCPU-hours."]}}